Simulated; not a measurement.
{"formula": "La2PdPt", "space_group": "R-3m", "property": "relaxed structure and formation energy", "method": {"name": "r²SCAN", "program": "our DFT code", "known_error": "On alloys and other crystals with few anions or none in our tests, it missed measured formation enthalpies by 0.05 eV per atom and volumes by 1.5% on average. Its competing phases and elements may have used any of our builds. Put on one zero, their energies agreed within 0.13 meV per atom in nine of ten, but about one magnetic run in fifty ended in another state."}, "notes": ["A learned potential took the relaxation's first steps, and DFT finished it. No distortion of lower symmetry was looked for, except any that an order of spins or orbitals brings, so the crystal may be unstable against one.", "The values with spin–orbit coupling rest on a further run, with no atom moved. All the others leave it out. In our tests on six compounds, our DFT code and VASP differed by 0.01 eV per atom on average in the coupling's effect on the formation energy.", "The hull is built from a list of measured and predicted phases of these elements, in the same method. Most of those were relaxed by a learned potential and then loosely by DFT, which in a few left the potential's cell as it was.", "In our tests the cohesive energies of 22 transition metals missed by 0.4 eV per atom on average, and a compound carries its elements' errors in proportion.", "The states at the Fermi level are averaged over about 0.1 eV.", "The formation energy is relative to double hcp La, fcc Pd (ferromagnetic in r²SCAN, unlike the real metal; the moments lower that metal by about 10 meV per Pd atom) and fcc Pt."], "values": {"formation_energy_eV_per_atom": -1.017, "energy_above_hull_meV_per_atom": 51, "cohesive_energy_eV_per_atom": 5.43, "band_gap_eV": 0.0, "states_at_fermi_level_per_eV_per_atom": 0.56, "unenhanced_sommerfeld_coefficient_mJ_per_K2_per_mol_of_atoms": 1.32, "density_g_per_cm3": 8.83, "volume_Å3_per_atom": 27.22, "magnetic_order": "none", "formation_energy_with_spin_orbit_eV_per_atom": -0.988, "band_gap_with_spin_orbit_eV": 0.0, "states_at_fermi_level_with_spin_orbit_per_eV_per_atom": 0.54, "dimensions_of_bonding": 3, "is_polar": false, "nearest_neighbours_Å": {"La–Pt": 2.99, "La–Pd": 3.03}, "neighbours": {"La": "3 Pt at 2.99 Å and 3 Pd at 3.03 Å", "Pd": "6 La at 3.03 Å [octahedron]", "Pt": "6 La at 2.99 Å [octahedron]"}, "lowest_mixture_of_other_formulas": [{"formula": "La4PdPt3", "space_group": "Pmm2", "share_of_atoms": 0.5, "formation_energy_eV_per_atom": -1.17, "structure_is_from": "Alexandria"}, {"formula": "La4Pd3Pt", "space_group": "Pmm2", "share_of_atoms": 0.5, "formation_energy_eV_per_atom": -0.955, "structure_is_from": "Alexandria"}], "energy_above_that_mixture_meV_per_atom": 46}, "structure": {"cell": {"a": 4.256, "c": 20.828}, "sites": [["La", "6c", 0, 0, 0.2482], ["Pd", "3a", 0, 0, 0], ["Pt", "3b", 0, 0, 0.5]], "relaxed_in": "r²SCAN", "before_relaxation": {"source": "a calculated one from the Alexandria database", "space_group": "R-3m", "cell": {"a": 4.262, "c": 20.927}, "sites": [["La", "6c", 0, 0, 0.2481], ["Pd", "3a", 0, 0, 0], ["Pt", "3b", 0, 0, 0.5]]}}, "notes_on_the_results": {"notes": ["The crystal lies 51 meV per atom above another structure of this formula, one from Alexandria in space group P2_1/m. That structure has a formation energy of −1.068 eV per atom and 25.4 Å³ per atom, and is listed with 8 atoms in its primitive cell. On its own mesh of k-points, that structure's gap is zero in r²SCAN.", "No lower state came from starting with parallel spins."]}, "run_times": {"relaxation_and_ground_state": ["The learned potential PET-MAD, first guess at the structure, which DFT may not use (4 atoms): 11 s on 4 vCPUs (AMD EPYC).", "Our DFT code, r²SCAN single point, 4 runs (4 atoms): from 8 s (256 k-points, light settings) to 12 s (108 k-points, spin-polarised) on 4 vCPUs (Intel Xeon), summing to 39 s.", "Our DFT code, r²SCAN relaxation (4 atoms, 392 k-points, 4 steps): 15 s on 4 vCPUs (Intel Xeon).", "Our DFT code, r²SCAN relaxation (4 atoms, 2,048 k-points, 5 steps): 22 s on 16 vCPUs (Intel Xeon).", "Our DFT code, r²SCAN single point with band energies (4 atoms, 500 k-points, bands at 213 k-points): 17 s on 4 vCPUs (Intel Xeon).", "Our DFT code, r²SCAN single point with density of states (4 atoms, 1,372 k-points): 25 s on 4 vCPUs (Intel Xeon).", "Our DFT code, r²SCAN+SOC single point with density of states (4 atoms, 1,372 k-points): 32 s on 16 vCPUs (Intel Xeon).", "Together these used 22 vCPU-minutes."]}}